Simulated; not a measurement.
{"material": "amorphous Y₀.₉Al₀.₁O₁.₅ on Ge", "family": "amorphous insulators on silicon, germanium and other cubic channels", "design": {"channel": "Ge", "host": "Y", "guest": "Al", "share": 0.1, "nitrogen": 0}, "what": "one cell of amorphous Y₀.₉Al₀.₁O₁.₅", "formula": "Al4Y36O60", "method": "Quenched from the melt with the learned potential PET-MAD, which also gave the vibrations, and relaxed with its cell in r²SCAN (our DFT code). The gap with vibrations is from one snapshot, so its difference from the gap at rest is noisy. A gap is at Γ. It passes over one filled level for every 20 anions, and up to as many empty ones that are spread over fewer than ten atoms. The optical permittivity is from r²SCAN in VASP.", "check_against_measurements": {"summary": "This method failed its check, against internal photoemission from one group on 12 channels and photoemission from seven groups on silicon. Between channels, a change in the insulator's conduction edge over the channel's valence edge was 0.68 eV off (root mean square), where 0.5 was allowed and predicting no change gives 0.70. A change of insulator was 0.69 eV off for electrons, against 0.64, and 0.87 for holes, against 0.92. Without silica, both were about twice as far off as predicting no change. Against internal photoemission, the conduction edges of insulators other than silica lay 0.5 eV too low on silicon, on average, and 0.5 eV too high on germanium. Barriers for holes were 0.7 eV too high on average, and Al₂O₃'s and HfO₂'s on silicon 0.9 to 2.3 eV too high. Nine of the alloy channels weren't compared, SiGe among them. The channel's gap, which the barrier for electrons subtracts, is unchecked, as are the density, the permittivity and the bonds.", "properties": {}}, "caveats": ["By our own rule, a cell is partly crystallised if its cations' strongest Bragg peak is over half a perfect crystal's. Glassy ones have 0.15 to 0.4 of it, and some lie between.", "The hybrid's gaps of these glasses can miss those of real films by about 2 eV either way. Silica's is 9.9 eV against a measured 8.9 (Afanas'ev and Stesmans, 2000)."], "quench_ps": 14.1, "partly_crystallised": true, "density_g_cm3": 4.691, "optical_permittivity_zz": 3.63, "gap_ev": {"r2scan": 3.951, "hse06": 4.947, "dielectric_dependent_pbe0": 5.906, "dielectric_dependent_pbe0_with_vibrations": 5.79}, "cations": {"Al": {"anions_around": 4.25, "median_bond_angstrom": 1.774}, "Y": {"anions_around": 6.056, "median_bond_angstrom": 2.276}}, "largest_force_left_ev_angstrom": 0.028, "structure_from_learned_potential": {"lattice_angstrom": [[11.462, 0.0, 0.0], [0.0, 11.462, 0.0], [0.0, 0.0, 11.462]], "sites_fractional": [["Y", 0.4538, 0.526, 0.0278], ["Y", 0.2519, 0.8035, 0.674], ["O", 0.5769, 0.3129, 0.3666], ["Al", 0.1218, 0.2483, 0.0233], ["Y", 0.8889, 0.8243, 0.1459], ["O", 0.5512, 0.6561, 0.3784], ["Y", 0.578, 0.1565, 0.655], ["Y", 0.5668, 0.1134, 0.3407], ["O", 0.2717, 0.6199, 0.6153], ["O", 0.396, 0.4595, 0.4793], ["Y", 0.3544, 0.0755, 0.8394], ["O", 0.138, 0.1725, 0.1557], ["Y", 0.0927, 0.1937, 0.3451], ["Y", 0.3709, 0.6678, 0.4446], ["O", 0.3764, 0.1701, 0.331], ["O", 0.1952, 0.907, 0.1201], ["O", 0.9153, 0.2626, 0.3302], ["Y", 0.7098, 0.9675, 0.8236], ["O", 0.1971, 0.3791, 0.3121], ["O", 0.7757, 0.3689, 0.1376], ["Y", 0.6725, 0.7219, 0.9946], ["Y", 0.141, 0.211, 0.7041], ["Y", 0.8722, 0.211, 0.8376], ["O", 0.2963, 0.8864, 0.8702], ["O", 0.6361, 0.9078, 0.9915], ["O", 0.1869, 0.4025, 0.7062], ["O", 0.979, 0.5121, 0.1869], ["O", 0.795, 0.6494, 0.4336], ["Y", 0.6189, 0.4628, 0.4919], ["O", 0.1959, 0.6193, 0.3596], ["Y", 0.5314, 0.8199, 0.243], ["O", 0.4866, 0.0583, 0.5198], ["Al", 0.6398, 0.3579, 0.2187], ["O", 0.982, 0.7971, 0.3072], ["Al", 0.5349, 0.9115, 0.5312], ["Y", 0.1987, 0.4971, 0.8771], ["Y", 0.1591, 0.5195, 0.1889], ["Y", 0.1002, 0.9647, 0.9062], ["O", 0.3874, 0.1144, 0.0178], ["Y", 0.7343, 0.7363, 0.6265], ["O", 0.9687, 0.2801, 0.6773], ["O", 0.7632, 0.1186, 0.9653], ["Y", 0.1839, 0.4628, 0.495], ["Y", 0.38, 0.3959, 0.6719], ["Y", 0.5752, 0.082, 0.0374], ["Y", 0.3018, 0.0886, 0.5066], ["O", 0.6246, 0.5817, 0.649], ["O", 0.4968, 0.4065, 0.1653], ["O", 0.0815, 0.8258, 0.7692], ["O", 0.9921, 0.0631, 0.7803], ["O", 0.9601, 0.8734, 0.9792], ["O", 0.3637, 0.2058, 0.6895], ["O", 0.9676, 0.2716, 0.0047], ["O", 0.7957, 0.4, 0.5287], ["O", 0.6953, 0.4902, 0.3008], ["O", 0.1751, 0.1649, 0.8993], ["O", 0.8393, 0.999, 0.2148], ["Y", 0.8815, 0.4469, 0.3411], ["Y", 0.8503, 0.2164, 0.5333], ["O", 0.9718, 0.0763, 0.4772], ["O", 0.7109, 0.7404, 0.2026], ["Y", 0.9401, 0.7206, 0.8511], ["O", 0.808, 0.4036, 0.8272], ["O", 0.8743, 0.856, 0.5492], ["O", 0.2118, 0.0202, 0.6658], ["O", 0.6267, 0.9012, 0.6519], ["Y", 0.3919, 0.3517, 0.3172], ["Y", 0.0218, 0.9554, 0.6199], ["O", 0.5448, 0.0765, 0.827], ["O", 0.6274, 0.5404, 0.9618], ["O", 0.0052, 0.5039, 0.4915], ["O", 0.4108, 0.4673, 0.8457], ["O", 0.4014, 0.8351, 0.5445], ["O", 0.9053, 0.6531, 0.6666], ["O", 0.6448, 0.1966, 0.1812], ["O", 0.6177, 0.9023, 0.3995], ["O", 0.5666, 0.3459, 0.6512], ["O", 0.4918, 0.9975, 0.197], ["Y", 0.3003, 0.0644, 0.1795], ["Y", 0.1687, 0.8417, 0.3192], ["O", 0.1865, 0.2461, 0.5111], ["O", 0.1856, 0.3888, 0.0297], ["O", 0.3493, 0.7865, 0.2785], ["O", 0.7584, 0.1352, 0.7032], ["Y", 0.9302, 0.4666, 0.6798], ["O", 0.0156, 0.538, 0.864], ["Y", 0.9794, 0.6993, 0.4818], ["Y", 0.3186, 0.7925, 0.0387], ["Y", 0.8386, 0.1812, 0.1382], ["Al", 0.694, 0.6428, 0.3206], ["O", 0.7155, 0.1126, 0.4602], ["O", 0.7561, 0.7767, 0.818], ["O", 0.1314, 0.8229, 0.5186], ["O", 0.8539, 0.6622, 0.0195], ["Y", 0.8173, 0.9631, 0.4009], ["O", 0.4888, 0.7118, 0.0725], ["O", 0.1979, 0.0246, 0.3563], ["Y", 0.6314, 0.4641, 0.7922], ["Y", 0.8819, 0.4706, 0.0169], ["O", 0.2599, 0.6134, 0.03]]}, "structure_after_r2scan": {"lattice_angstrom": [[11.832, -0.052, 0.079], [-0.052, 11.677, 0.047], [0.079, 0.047, 10.938]], "sites_fractional": [["Y", 0.4519, 0.5324, 0.0278], ["Y", 0.2484, 0.806, 0.6763], ["O", 0.572, 0.3131, 0.3715], ["Al", 0.1191, 0.2506, 0.0223], ["Y", 0.8835, 0.824, 0.1518], ["O", 0.5528, 0.6626, 0.3866], ["Y", 0.5857, 0.1563, 0.6463], ["Y", 0.5601, 0.114, 0.3393], ["O", 0.2612, 0.6232, 0.6266], ["O", 0.3953, 0.4633, 0.4853], ["Y", 0.3559, 0.0725, 0.8334], ["O", 0.1467, 0.1778, 0.1584], ["Y", 0.089, 0.1901, 0.3483], ["Y", 0.3706, 0.6651, 0.4462], ["O", 0.3793, 0.1724, 0.3311], ["O", 0.2023, 0.916, 0.112], ["O", 0.9179, 0.2651, 0.3322], ["Y", 0.7118, 0.9671, 0.8205], ["O", 0.2051, 0.3836, 0.312], ["O", 0.778, 0.3687, 0.1489], ["Y", 0.6744, 0.7207, 0.9907], ["Y", 0.134, 0.2101, 0.7065], ["Y", 0.8736, 0.2073, 0.84], ["O", 0.2978, 0.8863, 0.8665], ["O", 0.638, 0.9067, 0.997], ["O", 0.1964, 0.395, 0.7067], ["O", 0.9817, 0.5082, 0.1862], ["O", 0.798, 0.6537, 0.4268], ["Y", 0.617, 0.4604, 0.4961], ["O", 0.2031, 0.6172, 0.3603], ["Y", 0.5324, 0.8245, 0.2346], ["O", 0.483, 0.0497, 0.5253], ["Al", 0.636, 0.3599, 0.2194], ["O", 0.0008, 0.7837, 0.2908], ["Al", 0.5315, 0.9065, 0.5327], ["Y", 0.1929, 0.5083, 0.8647], ["Y", 0.1574, 0.5184, 0.1869], ["Y", 0.1039, 0.9643, 0.912], ["O", 0.3947, 0.1252, 0.0118], ["Y", 0.7393, 0.7322, 0.6238], ["O", 0.9689, 0.287, 0.6759], ["O", 0.7612, 0.1156, 0.9681], ["Y", 0.1809, 0.4667, 0.4995], ["Y", 0.383, 0.3834, 0.6771], ["Y", 0.5748, 0.0813, 0.0321], ["Y", 0.3041, 0.0929, 0.5088], ["O", 0.6462, 0.5718, 0.6598], ["O", 0.498, 0.4081, 0.1645], ["O", 0.082, 0.8284, 0.7719], ["O", 0.9942, 0.0658, 0.7804], ["O", 0.9648, 0.8716, 0.9861], ["O", 0.3666, 0.1996, 0.6822], ["O", 0.9673, 0.262, 0.0107], ["O", 0.792, 0.3985, 0.5272], ["O", 0.6878, 0.4942, 0.3022], ["O", 0.1766, 0.1607, 0.9026], ["O", 0.837, 0.9984, 0.225], ["Y", 0.8733, 0.4466, 0.3363], ["Y", 0.8511, 0.2185, 0.5312], ["O", 0.963, 0.077, 0.4772], ["O", 0.7052, 0.7421, 0.1997], ["Y", 0.9421, 0.7231, 0.8517], ["O", 0.8063, 0.3966, 0.8359], ["O", 0.8791, 0.8547, 0.5471], ["O", 0.2081, 0.021, 0.668], ["O", 0.6348, 0.8939, 0.6439], ["Y", 0.3911, 0.3522, 0.3194], ["Y", 0.025, 0.9549, 0.615], ["O", 0.5461, 0.0696, 0.8204], ["O", 0.6244, 0.5432, 0.968], ["O", 0.0045, 0.5048, 0.4879], ["O", 0.4186, 0.4647, 0.8475], ["O", 0.4039, 0.8275, 0.5486], ["O", 0.9047, 0.6529, 0.6647], ["O", 0.6408, 0.2005, 0.1775], ["O", 0.6133, 0.91, 0.3936], ["O", 0.5659, 0.3417, 0.6552], ["O", 0.4854, 0.9992, 0.1947], ["Y", 0.3015, 0.0714, 0.175], ["Y", 0.1746, 0.8439, 0.3138], ["O", 0.1847, 0.241, 0.5107], ["O", 0.1718, 0.393, 0.0187], ["O", 0.3513, 0.7851, 0.2688], ["O", 0.7602, 0.134, 0.7032], ["Y", 0.9136, 0.4682, 0.6755], ["O", 0.013, 0.5396, 0.8606], ["Y", 0.9815, 0.6988, 0.475], ["Y", 0.3213, 0.7909, 0.0409], ["Y", 0.8315, 0.181, 0.1467], ["Al", 0.6891, 0.6442, 0.3212], ["O", 0.7064, 0.1229, 0.4643], ["O", 0.7658, 0.7843, 0.8177], ["O", 0.1296, 0.822, 0.5152], ["O", 0.8509, 0.6585, 0.0202], ["Y", 0.7996, 0.9686, 0.4157], ["O", 0.4887, 0.7169, 0.0621], ["O", 0.1983, 0.0255, 0.3583], ["Y", 0.6325, 0.4511, 0.8037], ["Y", 0.8862, 0.4711, 0.0165], ["O", 0.2625, 0.6139, 0.0273]]}, "run_times": ["r²SCAN and HSE06 on the channel's crystal in our DFT code (8 atoms): 44 s on 16 vCPUs (Intel Xeon).", "melt, quench and vibrations of the glass with PET-MAD, 6 runs (100 atoms): 1,407 to 1,757 s each on 4 vCPUs (AMD EPYC).", "r²SCAN relaxation of the glass in our DFT code, 6 runs (100 atoms): 154 to 314 s each on 16 vCPUs (AMD EPYC).", "levels of the glass in our DFT code, once with HSE06 and twice with dielectric-dependent PBE0, 6 runs (100 atoms): 286 to 358 s each on 16 vCPUs (AMD EPYC, Intel Xeon).", "melt and quench of the insulator on the channel with PET-MAD, 10 runs (229 atoms): 893 to 1,689 s each on 16 vCPUs (AMD EPYC).", "r²SCAN relaxation of the stack in our DFT code, 10 runs (229 atoms): 256 to 777 s each on 16 vCPUs (AMD EPYC, Intel Xeon)."]}